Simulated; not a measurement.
{"formula": "MgRu2O8", "space_group": "P1", "property": "magnetic ground state among collinear orders", "method": {"name": "r²SCAN+rVV10", "program": "dft", "known_error": "On insulators without a U in our tests, it told rightly whether a magnet has a net moment or is an antiferromagnet in 124 of 135, missed measured ordered moments by 0.4 μB on average, and gave an order to 9 of 22 that really have none. Its competing phases and elements may have used one too. Put on one zero, their energies agreed within 0.13 meV per atom in nine of ten, but about one magnetic run in fifty ended in another state."}, "notes": ["The moments are spins alone, and a site's is that within a sphere whose radius is about 0.4 of its atom's shortest bond. That holds only a third to three quarters of a 4d or 5d ion's spin.", "A label such as Ru1 counts that element's sites, in the structure's order.", "Without a U, the gap in r²SCAN+rVV10 of a compound with moments on an open d shell can be several times too narrow."], "caution": "Some of these results are doubtful; see the notes after them.", "values": {"magnetic_order": "ferromagnetic", "kind_of_order_is_decided_in_this_method": false, "net_moment_μB_per_formula_unit": 2.0, "magnetisation_T": 0.13, "site_moments_μB": {"Ru1": 0.14, "Ru2": 0.69, "O2": 0.04, "O4": 0.06, "O6": 0.12, "O7": 0.1, "O8": 0.21}, "list_of_orders": [{"order": "parallel spins", "energy_meV_per_magnetic_atom": 0}, {"order": "spins opposed in none of the Ru2–Ru2 pairs at 5.47 Å, half at 5.57 Å and half at 6.87 Å", "energy_meV_per_magnetic_atom": 2.6}, {"order": "spins opposed in none of the Ru2–Ru2 pairs at 5.47 Å, none at 5.57 Å and all at 6.87 Å", "energy_meV_per_magnetic_atom": 5.0}, {"order": "spins opposed in none of the Ru2–Ru2 pairs at 5.47 Å, all at 5.57 Å and all at 6.87 Å", "energy_meV_per_magnetic_atom": 5.1}, {"order": "spins opposed in all of the Ru2–Ru2 pairs at 5.47 Å, none at 5.57 Å and none at 6.87 Å", "energy_meV_per_magnetic_atom": 10.8}]}, "structure": {"cell": {"a": 5.471, "b": 5.574, "c": 6.873, "alpha": 70.9, "beta": 72.42, "gamma": 67.31}, "sites": [["Mg", "1a", 0, 0, 0], ["Ru", "1a", 0.3112, 0.2655, 0.4913], ["Ru", "1a", 0.6865, 0.6615, 0.0789], ["O", "1a", 0.0498, 0.2632, 0.7068], ["O", "1a", 0.2395, 0.1875, 0.3024], ["O", "1a", 0.3554, 0.5736, 0.4053], ["O", "1a", 0.3842, 0.8596, -0.0062], ["O", "1a", 0.5913, 1.0347, 0.5695], ["O", "1a", 0.7882, 0.7722, 0.2443], ["O", "1a", 0.773, 0.314, 0.1177], ["O", "1a", 0.9264, 0.7649, 0.8604]], "relaxed_in": "r²SCAN+rVV10", "starting_structure": "a calculated one from the Materials Project"}, "ground_state": {"method": "r²SCAN+rVV10", "program": "dft", "energy_above_hull_meV_per_atom": 245}, "notes_on_the_results": {"notes": ["A second start reached a lower form with another magnetic state, so the kind of order isn't decided.", "By their coarse meshes of k-points, the list's energies can be several meV off.", "The crystal's relaxation moved far from the starting structure.", "The crystal's strongest bonds, judged by their lengths, formed layers before its relaxation, and now form a three-dimensional network.", "Started from a learned potential's guess instead, DFT relaxes the crystal into another form, with space group P1 and 13.56 Å³ per atom, which is 43 meV per atom lower. That form is antiferromagnetic, with moments of up to 0.46 μB within atomic spheres.", "Another structure of this formula, one from the Materials Project in space group C2/m, lies 84 meV per atom below the crystal.", "This is the lowest state found from 14 collinear starts. The list's distances and energies, per magnetic atom, are from rougher runs with fewer k-points, on the structure relaxed from parallel spins. With the full k-points, and relaxed only where that promised a gain, the best other state of short period lies 5.0 meV per magnetic atom higher. An order that turns over less often, as with two layers up and two down, lies closer to parallel spins, at +2.6 meV per magnetic atom with the full k-points, but isn't counted as the best other state. The list leaves out further states, from +6.7 up. The atoms that count as magnetic here are half of the Ru.", "The ground state leaves out spin–orbit coupling, which is strong on Ru, and can change or remove the moments, and with them the order and any gap."]}}